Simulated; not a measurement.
{"formula": "C4H4N4O2", "space_group": "Pccn", "property": "effective masses", "method": {"name": "r²SCAN+rVV10 without spin–orbit coupling or phonons, as the bare bands' conductivity masses, averaged over each edge's carriers at 300 K", "program": "The DFT code and BoltzTraP2 26.3.1"}, "notes": ["A carrier's mass is the harmonic mean over directions.", "The distance to the next band is the least at one k-point, among the states within 0.1 eV of the edge.", "Values are capped at 50 mₑ. A heavier mass is only rough, and the interpolation's noise can make it far too light.", "Coordinates of k are in the reciprocal axes of the conventional cell.", "The remaining notes are on the crystal's structure and ground state.", "In a crystal of molecules, the gap in r²SCAN+rVV10 was typically 35 to 45% narrower than by G₀W₀ in our tests."], "caution": "The crystal's structure or ground state is in some doubt; see the notes after the results.", "values": {"electron_mass_mₑ": 4.8, "electron_masses_by_direction_mₑ": {"along a": 2.7, "along b": 4.0, "along c": "over 50"}, "electron_density_of_states_mass_mₑ": 7.7, "effective_density_of_conduction_states_at_300_K_per_cm3": 5.4e+20, "conduction_bottom_at": "near k = (0.36, 0, 0)", "distance_to_the_next_conduction_band_eV": 0.0, "hole_mass_mₑ": 6.7, "hole_masses_by_direction_mₑ": {"along a": 3.0, "along b": 13, "along c": 28}, "hole_density_of_states_mass_mₑ": 7.2, "effective_density_of_valence_states_at_300_K_per_cm3": 4.9e+20, "valence_top_at": "Γ", "distance_to_the_next_valence_band_eV": 0.0}, "structure": {"cell": {"a": 3.984, "b": 6.72, "c": 20.988}, "sites": [["C", "4c", 0.25, 0.25, 0.0481], ["C", "4c", 0.25, 0.25, 0.1751], ["C", "8e", 0.0908, 0.0991, 0.141], ["H", "8e", 0.0357, 0.0216, 0.8344], ["H", "8e", 0.1333, 0.1356, 0.9617], ["O", "8e", 0.0502, 0.1409, 0.2709], ["N", "4c", 0.25, 0.25, 0.243], ["N", "4c", 0.25, 0.25, 0.4851], ["N", "8e", 0.0914, 0.0968, 0.0782]], "relaxed_in": "r²SCAN+rVV10", "starting_structure": "a measured one from the Crystallography Open Database"}, "ground_state": {"method": "r²SCAN+rVV10", "program": "dft", "energy_above_hull_meV_per_atom": 386, "magnetic_order": "none"}, "notes_on_the_results": {"notes": ["Electrons, whose edge lies at a point near k = (0.36, 0, 0): 2.69 mₑ along a, 4.05 along b and 82 along c, with a harmonic mean of 4.76. Their density-of-states mass, with all bands and valleys, is 7.73 mₑ. At the edge's own wavevector, the next band lies 0.01 eV higher. Among the states within 0.1 eV of the edge, that vertical distance falls to zero.", "The remaining notes are on the crystal's structure and ground state.", "Another structure of this formula, one from the Materials Project in space group Pnma, made of separate C₂H₂ON₂ molecules, lies 128 meV per atom below the crystal."], "on_the_method": {"known_error": "We have no test on crystals of molecules or on bands as narrow as its electrons' and holes', whose masses depend strongly on the functional, and whose real carriers often hop as small polarons."}}, "run_times": {"this_property": ["r²SCAN+rVV10 single point with band energies, 7 runs (56 atoms, 18 k-points): from 6 s (bands at 30 k-points) to 65 s (bands at 320 k-points) on 16 vCPUs, summing to 3.1 min.", "BoltzTraP2, band interpolation and Boltzmann transport (56 atoms, 8 bands, 303 irreducible k-points): 20 s on 4 vCPUs (AMD EPYC).", "Together these used 51 vCPU-minutes."]}}